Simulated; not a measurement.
{"formula": "As2Se3", "space_group": "C2/m", "property": "a dopant's or impurity's charge states, levels and formation energy", "of": {"defect": "K on As's site", "site": ["As", "4i", 0.1153, 0, 0.4327]}, "series": ["Guests on As's site in As2Se3 (C2/m)", "K on As's site in different crystals"], "results": {"r²SCAN+rVV10": {"method": {"name": "r²SCAN+rVV10 supercell at one k-point, searched from several starting structures in PBEsol, corrected for its size, and set against HSE06's band edges, with the energies of the states that are stable or nearly so from a larger supercell of 100 atoms at four k-points", "program": "VASP 6.6.1 for the supercells and the alignment of the band edges, and our DFT code for the host's permittivities, gap in HSE06 and competing phases, with our own scripts for the search, the relaxations and the size correction", "known_error": "As it's run here, against 16 measured levels of s and p elements on a site (12 in Si or Ge), this method was 0.09 eV off on average, or 7% of the gap (34% at worst), where guessing mid-gap is 31% off. That passed our mark. It gave no value for 2 more. For impurities of all sorts it missed our pass mark in Ge, since it lacked over a fifth of the levels and it often mistook the change from one guest to another: 29 levels were 24% of the gap off on average, and mostly too high. The tests of the method as it's run here weren't blind: the calculation, and our rules for which values count, were refined after results on those cases had been seen, though nothing was fitted to them. Formation energies were checked only for 8 interstitial 3d metals in Si, and were 0.43 eV (16%) from measured ones on average, and mostly too low.", "formation_energies": "They are VASP's, all lowered by 0.01 eV, which is our DFT code's difference from it on single points at a charge of −2, each with its own elements. That is because VASP's PAW files here are lighter."}, "values": {"host_band_gap_in_HSE06_eV": 1.06, "stable_charges": [0, -2], "further_charges_may_be_stable": true, "transition_levels": [{"charges": "0/-2", "above_valence_band_eV": 0.24, "below_conduction_band_eV": 0.82}], "formation_energy_with_fermi_level_at_valence_band_top_eV": {"0": 1.19, "-2": 1.68}, "formation_energy_with_fermi_level_in_mid_gap_eV": 0.61, "growth_for_these_energies": {"favours_the_defect": "most", "chemical_potentials_from_elements_at_0_K_eV": {"K": -2.6, "As": -0.31}, "in_equilibrium_with": ["elemental Se", "solid KAs₂Se₄ (structure by analogy)"]}}, "bader_charges": {"method": "Bader's partition of r²SCAN+rVV10's density in our DFT code, on VASP's structures and spins, in units of e. They are usually much smaller than formal charges.", "by_the_cell's_charge": {"0": {"guest": 0.78, "atom_that_it_replaces": 0.54, "nearest_neighbours": [{"element": "As", "count": 3, "mean_charge": 0.49, "in_the_perfect_crystal": 0.54}, {"element": "Se", "count": 6, "mean_charge": -0.47, "in_the_perfect_crystal": -0.39}]}, "−2": {"guest": 0.75, "atom_that_it_replaces": 0.54, "nearest_neighbours": [{"element": "As", "count": 1, "mean_charge": 0.48, "in_the_perfect_crystal": 0.54}, {"element": "Se", "count": 7, "mean_charge": -0.52, "in_the_perfect_crystal": -0.39}]}}}, "second_code": {"method": "Our DFT code repeated the stable states in r²SCAN+rVV10 as single points on VASP's structures and spins, with its own PAW files and its own energies of the elements. It then searched each for a lower electronic state, with the spin free and the atoms held. The structures, the band edges, any change in a larger supercell and any hydrogen-like estimate are taken from the first calculation, so those aren't checked.", "levels_above_valence_band": {"(0/−2)": {"VASP_eV": 0.24, "dft_eV": 0.24, "difference_as_percent_of_the_gap": -0.2}}, "formation_energy_from_the_elements_in_mid_gap": {"VASP_eV": -1.67, "dft_eV": -1.67, "difference_as_percent": -0.5}, "search_by_charge": {"0": "It found no state more than 0.05 eV lower.", "−2": "It found no state more than 0.05 eV lower."}}}, "HSE06": {"method": {"name": "HSE06 supercell at one k-point, with the atoms relaxed from where r²SCAN+rVV10 left them after a search in PBEsol, and also from where the other hybrid did, and corrected for its size, with r²SCAN+rVV10's changes of energy in a larger supercell of 100 atoms at four k-points", "program": "Our DFT code, after the semilocal runs in VASP 6.6.1, with our own scripts for the search, the relaxations and the size correction", "known_error": "As it's run here, against 18 measured levels of s and p elements on a site (13 in Si or Ge), this method was 0.08 eV off on average, or 9% of the gap (36% at worst), and mostly too high, where guessing mid-gap is 32% off. That passed our mark. For impurities of all sorts it missed our pass mark in Ge, since it lacked over a fifth of the levels and it often mistook the change from one guest to another: 30 levels were 24% of the gap off on average, and mostly too high. The tests of the method as it's run here weren't blind: the calculation, and our rules for which values count, were refined after results on those cases had been seen, though nothing was fitted to them."}, "values": {"host_band_gap_eV": 1.02, "stable_charges": [0, -2], "further_charges_may_be_stable": true, "transition_levels": [{"charges": "0/-2", "above_valence_band_eV": 0.28, "below_conduction_band_eV": 0.74}]}}, "DD-RSH-CAM": {"method": {"name": "DD-RSH-CAM supercell at one k-point, with the atoms relaxed from where r²SCAN+rVV10 left them after a search in PBEsol, and also from where the other hybrid did, and corrected for its size, with r²SCAN+rVV10's changes of energy in a larger supercell of 100 atoms at four k-points", "program": "Our DFT code, after the semilocal runs in VASP 6.6.1, with our own scripts for the search, the relaxations and the size correction", "known_error": "As it's run here, against 16 measured levels of s and p elements on a site (13 in Si or Ge), this method was 0.10 eV off on average, or 10% of the gap (42% at worst), and mostly too high, where guessing mid-gap is 31% off. That passed our mark. It gave no value for 2 more. For impurities of all sorts it missed our pass mark in Ge, since it lacked over a fifth of the levels and it often mistook the change from one guest to another: 30 levels were 23% of the gap off on average, and mostly too high. The tests of the method as it's run here weren't blind: the calculation, and our rules for which values count, were refined after results on those cases had been seen, though nothing was fitted to them."}, "values": {"host_band_gap_eV": 0.94, "stable_charges": [0, -2], "further_charges_may_be_stable": true, "transition_levels": [{"charges": "0/-2", "above_valence_band_eV": 0.23, "below_conduction_band_eV": 0.7}]}}}, "agreement": "The functionals r²SCAN+rVV10, HSE06 and DD-RSH-CAM agree that this defect can turn negative (an acceptor level), and that it is stable at a charge of 0 and −2. A level counts here however deep it is, and needn't dope the crystal. Further charges may be stable in each. The one level that can be compared is (0/−2): r²SCAN+rVV10, HSE06 and DD-RSH-CAM put it 23%, 27% and 24% of the way up their gaps, and differ by 4% of the gap. These results aren't independent: the hybrids start from r²SCAN+rVV10's structures and spins, or from each other's, and try no other charge, and r²SCAN+rVV10 takes HSE06's band edges.", "formation_energy_from_the_elements_in_mid_gap": {"about": "The guest comes from its element at 0 K, and any atom that it replaces returns to its own, so no compound limits their chemical potentials. The Fermi level is in the middle of HSE06's gap, and each method has its own lowest charge there. The elements have r²SCAN's structures and magnetic orders in each method, but for weak moments and moves worth under 0.05 eV, and any change that r²SCAN found in a larger supercell is added in each. Unless it's noted otherwise, the r²SCAN and rev-vdW-DF2 values are VASP's, shifted by our DFT code's difference from it on single points in r²SCAN. The HSE06 value comes from the same code and supercells as its levels, with no dispersion forces. The rev-vdW-DF2 value comes from single points in VASP on r²SCAN's structures and spins, at each charge within 0.5 eV of the lowest in r²SCAN. HSE06's and rev-vdW-DF2's formation energies haven't been checked against measurements.", "r²SCAN+rVV10": {"program": "VASP, shifted towards our DFT code", "charge": -2, "energy_eV": -1.67}, "HSE06": {"program": "our DFT code", "charge": -2, "energy_eV": -1.38, "by_charge_with_fermi_level_at_valence_band_top_eV": {"0": -0.93, "−2": -0.36}}, "rev-vdW-DF2": {"program": "VASP, shifted towards our DFT code", "charge": -2, "energy_eV": -1.03}, "agreement": {"on_the_sign": "they agree", "spread_eV": 0.64, "spread_as_percent_of_the_mean_size": 47}}, "explaining_quantities": {"about": "These are for the first supercell, and the charges that came out stable, except those whose energy is only an estimate. Each functional relaxes from the last one's structure, and stops once it's predicted to gain under 8 meV more (16 in r²SCAN, after its first step), so distances may be a few hundredths of an Å off its own minimum, or still the last one's. One k-point can split bonds that should be equal, by as much as 6% for a soft centre in a narrow gap, and so a splitting of that size doesn't show a real distortion. A guest's move off its site may be false too. Orbitals are Kohn–Sham ones at the supercell's one k-point, which misses the band edges, and count from that functional's own valence-band top with no correction for the cell's charge, so they aren't transition levels. The nearest atoms needn't all be bonded.", "host_band_edges_on_r²SCAN+rVV10's_structure_with_the_mean_potentials_aligned": {"r²SCAN+rVV10": {"valence_band_top_eV": 0.0, "conduction_band_bottom_eV": 0.74}, "HSE06": {"valence_band_top_eV": -0.15, "conduction_band_bottom_eV": 0.91}}, "host_static_permittivity_in_r²SCAN_principal_values": [13.2, 77.5, 100.7], "r²SCAN+rVV10": {"moments_and_shares": "within VASP's atomic spheres", "nearest_atoms_of_the_replaced_atom_Å": {"Se": [2.4, 2.51, 2.51]}, "by_charge": {"0": {"nearest_atoms_Å": {"Se": [3.07, 3.07, 3.13, 3.13, 3.5, 3.5], "As": [3.29, 3.7, 3.72]}, "guest_off_its_site_Å": 0.54, "largest_move_of_a_host_atom_Å": 1.37, "the_cell's_moment_μB": 0, "highest_filled_orbital": {"eV": -0.1, "percent_on_the_guest": 1}, "lowest_empty_orbital": {"eV": 1.09, "percent_on_the_guest": 0}}, "-2": {"nearest_atoms_Å": {"Se": [3.1, 3.1, 3.11, 3.11, 3.14, 3.31, 3.31], "As": [3.13, 3.82, 3.83]}, "guest_off_its_site_Å": 0.77, "largest_move_of_a_host_atom_Å": 0.31, "the_cell's_moment_μB": 0, "highest_filled_orbital": {"eV": -0.09, "percent_on_the_guest": 0}, "lowest_empty_orbital": {"eV": 1.17, "percent_on_the_guest": 0}}}}, "HSE06": {"moments_and_shares": "Hirshfeld's and Voronoi's, in our DFT code", "nearest_atoms_of_the_replaced_atom_Å": {"Se": [2.38, 2.49, 2.49]}, "by_charge": {"0": {"nearest_atoms_Å": {"Se": [3.07, 3.08, 3.14, 3.14, 3.48, 3.5], "As": [3.25, 3.75, 3.78]}, "guest_off_its_site_Å": 0.59, "largest_move_of_a_host_atom_Å": 1.36, "the_cell's_moment_μB": 0, "highest_filled_orbital": {"eV": -0.18, "percent_on_the_guest": 1}, "lowest_empty_orbital": {"eV": 1.45, "percent_on_the_guest": 0}}, "-2": {"nearest_atoms_Å": {"Se": [3.1, 3.11, 3.11, 3.11, 3.11, 3.31, 3.31], "As": [3.17, 3.88, 3.88]}, "guest_off_its_site_Å": 0.78, "largest_move_of_a_host_atom_Å": 0.32, "the_cell's_moment_μB": 0, "highest_filled_orbital": {"eV": -0.14, "percent_on_the_guest": 1}, "lowest_empty_orbital": {"eV": 1.54, "percent_on_the_guest": 0}}}}, "DD-RSH-CAM": {"moments_and_shares": "Hirshfeld's and Voronoi's, in our DFT code", "nearest_atoms_of_the_replaced_atom_Å": {"Se": [2.39, 2.5, 2.5]}, "by_charge": {"0": {"nearest_atoms_Å": {"Se": [3.09, 3.09, 3.13, 3.13, 3.5, 3.51], "As": [3.3, 3.72, 3.74]}, "guest_off_its_site_Å": 0.53, "largest_move_of_a_host_atom_Å": 1.41, "the_cell's_moment_μB": 0, "highest_filled_orbital": {"eV": -0.12, "percent_on_the_guest": 1}, "lowest_empty_orbital": {"eV": 1.38, "percent_on_the_guest": 0}}, "-2": {"nearest_atoms_Å": {"Se": [3.08, 3.08, 3.11, 3.14, 3.14, 3.32, 3.32], "As": [3.19]}, "guest_off_its_site_Å": 0.77, "largest_move_of_a_host_atom_Å": 0.34, "the_cell's_moment_μB": 0, "highest_filled_orbital": {"eV": -0.12, "percent_on_the_guest": 1}, "lowest_empty_orbital": {"eV": 1.46, "percent_on_the_guest": 0}}}}}, "structure": {"host": {"relaxed_in": "r²SCAN+rVV10", "relaxed_by": "our DFT code", "cell": {"a": 13.681, "b": 3.733, "c": 9.505, "beta": 94.74}, "sites": [["As", "4i", 0.1153, 0, 0.4327], ["As", "4i", 0.2954, 0, 0.8623], ["Se", "4i", 0.131, 0, 0.966], ["Se", "4i", 0.2728, 0, 0.3345], ["Se", "4i", 0.4666, 0, 0.7111]], "starting_structure": "a measured one from the Crystallography Open Database"}, "defect_in_r²SCAN+rVV10": {"supercell_vectors_Å": [[-0.808, 0.0, 9.471], [6.841, -9.333, 0.016], [6.841, 9.333, 0.016]], "the_16_nearest_atoms_from_the_guest_by_charge_Å": {"0": [["Se", 1.83, 1.89, 1.59], ["Se", 1.81, -1.87, 1.62], ["Se", -1.01, 2.03, -2.15], ["Se", -1.01, -2.02, -2.17], ["As", -3.21, 0.02, 0.72], ["Se", -2.12, -1.83, 2.1], ["Se", -2.11, 1.86, 2.09], ["As", -0.11, -3.64, -0.7], ["As", -0.1, 3.65, -0.7], ["Se", 3.76, 0.03, -1.38], ["As", 1.44, -1.82, -3.36], ["As", 1.46, 1.85, -3.36], ["As", 2.36, 0.0, 3.59], ["Se", -0.04, 0.01, 4.33], ["Se", 2.24, -3.63, -1.44], ["Se", 2.25, 3.66, -1.45]], "-2": [["Se", -0.66, 2.08, -2.2], ["Se", -0.66, -2.09, -2.2], ["Se", 1.81, -1.93, 1.63], ["Se", 1.81, 1.93, 1.64], ["As", -3.07, 0.0, 0.59], ["Se", 2.67, 0.0, -1.65], ["Se", -1.88, 1.87, 1.97], ["Se", -1.88, -1.88, 1.97], ["As", 0.23, 3.74, -0.76], ["As", 0.23, -3.75, -0.76], ["As", 1.81, 1.75, -3.19], ["As", 1.81, -1.76, -3.19], ["As", 2.54, -0.01, 3.61], ["As", 4.03, 1.86, 0.73], ["As", 4.03, -1.87, 0.73], ["Se", 0.18, 0.0, 4.5]]}}}, "notes": {"on all the methods": ["Charges from 0 to −2 were calculated, in a supercell of 50 atoms whose images lie 9.5 Å apart. There, at one mean-value k-point, away from Γ, VASP relaxed 51 defect structures with PBEsol, and then, with r²SCAN+rVV10, the best at each charge that the defect held. A relaxation stops, often at its first step in the second functional, once it is predicted to gain under 4 meV more in the first or 8 meV in the second (16 after its first step), and that gain is counted. One that runs out of steps may have up to 50 meV left. The size correction (after Kumagai and Oba) uses a static permittivity of 13 to 101 by axis. Of the structures in PBEsol, 16 began from random distortions on the reported site, at charges of 0 and −2, and five of these came to no usable end. Where PBEsol left other forms near the best there, the lowest few were relaxed in r²SCAN+rVV10 too. Last, one in PBEsol began from the best structure of a nearby charge. That stage, with its finds carried to nearby charges, lowered the first supercell's own state by 0.71 eV at 0. Since the first supercell's size can decide between close structures, two more of them, at charges of 0 and −2, were relaxed in r²SCAN+rVV10 in a larger one too. No clearly lower state came of that. Each of two sites of As had its own search through the charges. The numbers here are for the site As1, on which the defect costs least in r²SCAN+rVV10, to within 0.05 eV, at a charge of −2.", "No run was made at a positive charge, since the search stops where PBEsol shows no level of the defect's own for more holes, so such a state isn't ruled out.", "The levels on the other site are only for information, and are from r²SCAN+rVV10's energies in the first supercell, counted from HSE06's valence-band top. On As2 it costs 0.65 eV more in mid-gap, and has (0/−2) at 0.32 eV.", "This K has no valence electron left to give once the defect's charge is −2, so at 0 the further holes are on the host's atoms.", "Only the nearest neighbours are listed, so longer bonds may be left out.", "An element's sites are numbered in the order in which the structure lists them.", "Every value leaves out spin–orbit coupling, which in r²SCAN+rVV10 hardly changes the host's gap.", "The host was relaxed with its symmetry kept. On a coarser k-mesh that both codes took, VASP's gap with the supercell's PAW files differs from our DFT code's in HSE06 by −0.013 eV (−1.2%), and in DD-RSH-CAM by +0.009 eV (+0.9%).", "DD-RSH-CAM's share of exact exchange comes from the electronic permittivity in r²SCAN, and wasn't made self-consistent. Fitted to the screening in the random-phase approximation on r²SCAN's bands, its inverse range is 1.22 Å⁻¹.", "The search can still miss a lower structure. In 91 settled defects of a random sample, twelve further random starting structures at each charge that they held lowered the least energy at some Fermi level by over 0.1 eV in 11, in r²SCAN's first supercell. The median of those falls was 0.4 eV (17% of the gap), and the largest 1.9 eV. Counting unstable charges too, 27 of 424 states fell by over 0.1 eV. This record's values include no such further random structures.", "To scale any error here, 0.1 eV is 9.4% of this crystal's gap in HSE06. The tests and other runs of ours that the methods' notes cite mostly used earlier builds of the programs."], "on r²SCAN+rVV10": ["Aligned by the mean electrostatic potential, HSE06's valence-band top lies 0.15 eV below r²SCAN+rVV10's, and its conduction-band bottom 0.17 eV above r²SCAN+rVV10's, whose gap is 0.74 eV with the supercell's settings. Unless it is said below, a deep level stays put while those edges move, so its depth changes by that edge's shift.", "With r²SCAN+rVV10, VASP also relaxed the states that are stable or nearly so in a larger supercell, of 100 atoms whose images lie 13.7 Å apart, and corrected them likewise. That changed their energies by +0.20 eV at 0 and +0.20 eV at −2. In that cell they and the perfect crystal were last relaxed with four k-points in place of one, which by itself changed their energies by up to 0.01 eV. The results include those changes, while the structures are the first cell's. Any other charge takes the change of the nearest one that was repeated. Counting from the valence-band top, the first cell alone gave (0/−2) at 0.24 eV. A still larger cell might move the formation energy by up to as much again, either way.", "The level (0/−2) takes more than one electron at once (negative U), and there the charge −1 lies 0.23 eV higher by a hydrogen-like estimate.", "At a charge of −2, it has 7 Se at 3.10 to 3.31 Å and 1 As at 3.13 Å, where As had 5 Se at 2.42 to 3.19 Å, and lies 0.8 Å off the site. At a charge of 0, it has 6 Se at 3.07 to 3.50 Å and 3 As at 3.29 to 3.72 Å, where As had 5 Se at 2.42 to 3.19 Å and 2 As at 3.73 Å (of which 1 Se is now 4.01 Å away), and lies 0.5 Å off the site, and one Se atom has moved 1.4 Å away from the defect's site, and two Se have formed a bond of 2.33 Å.", "With the Fermi level less than 0.22 eV below the conduction-band bottom its energy is below zero, so it would form until it had pushed the Fermi level back.", "The chemical potentials rest on energies at 0 K in r²SCAN+rVV10, by our DFT code, of the elements, the host and any competing phases, each relaxed within its symmetry and searched for lower magnetic states in small cells. Those phases were picked from lists of known and predicted crystals by earlier calculations and learned potentials' estimates, so one may have been missed. Unmeasured cells that seem to be only the host with a little of the guest weren't counted.", "The potentials depend on a compound of which our lists have no measured structure. If it isn't really so stable, the defect would usually cost less."], "on HSE06": ["Our DFT code then relaxed the perfect cell and three of the defect's structures in HSE06, on the same lattice but without dispersion forces. The perfect cell's atoms moved by up to 0.03 Å, which gained 0.09 eV, and the defect's structures were given the same moves beforehand. The valence-band top and the gap of 1.02 eV are HSE06's by our DFT code for the crystal's own cell, whose atoms were relaxed likewise, but on a k-mesh and with its symmetry kept. That narrowed the gap by 0.04 eV.", "At each structure's end our DFT code searched for a lower electronic state, with the net spin free. The atoms were held in that search, so it can miss a state that is lower only once they have moved. For the states that count it found none more than 0.03 eV lower.", "At a charge of 0 the defect was also relaxed from the structure and spin that it has in DD-RSH-CAM, which gave no clearly lower state that it holds tightly.", "With r²SCAN+rVV10, VASP also relaxed the states that are stable or nearly so in a larger supercell, of 100 atoms whose images lie 13.7 Å apart, and corrected them likewise. That changed their energies by +0.20 eV at 0 and +0.20 eV at −2. In that cell they and the perfect crystal were last relaxed with four k-points in place of one, which by itself changed their energies by up to 0.01 eV. HSE06 wasn't run in that cell, and its energies at those charges are given the same changes. Any other charge takes the change of the nearest one that was repeated.", "As the Fermi level rises through the gap, the defect's charge goes from 0 to −2. (0/−2) lies 0.28 eV above the valence-band top and 0.74 eV below the conduction-band bottom. It takes more than one electron at once (negative U), and there the charge −1 lies 0.27 eV higher by a hydrogen-like estimate. No positive state was found to be stable in the gap.", "Counting from the valence-band top, the study from r²SCAN+rVV10's energies, in HSE06's gap of 1.06 eV on r²SCAN's structure, has (0/−2) at 0.24 eV.", "At a charge of −2, it has 7 Se at 3.10 to 3.31 Å and 1 As at 3.17 Å, where As had 5 Se at 2.40 to 3.19 Å, and lies 0.8 Å off the site. At a charge of 0, it has 6 Se at 3.07 to 3.50 Å and 1 As at 3.25 Å, where As had 5 Se at 2.40 to 3.19 Å (of which 1 Se is now 3.98 Å away), and lies 0.6 Å off the site, and one Se atom has moved 1.4 Å away from the defect's site, and two Se have formed a bond of 2.31 Å.", "The defect's own relaxation in HSE06 gained 0.11 eV at 0 and 0.05 eV at −2."], "on DD-RSH-CAM": ["Our DFT code then relaxed the perfect cell and three of the defect's structures in DD-RSH-CAM, on the same lattice but without dispersion forces. The perfect cell's atoms moved by up to 0.02 Å, which gained 0.05 eV, and the defect's structures were given the same moves beforehand. The valence-band top and the gap of 0.94 eV are DD-RSH-CAM's by our DFT code for the crystal's own cell, whose atoms were relaxed likewise, but on a k-mesh and with its symmetry kept. That narrowed the gap by 0.02 eV. DD-RSH-CAM's share of exact exchange falls from 100% at short range to 6% at long range, which is the inverse of the crystal's electronic permittivity, and is half way between at 0.4 Å.", "At each structure's end our DFT code searched for a lower electronic state, with the net spin free. The atoms were held in that search, so it can miss a state that is lower only once they have moved. For the states that count it found none more than 0.03 eV lower.", "At a charge of 0 the defect was also relaxed from the structure and spin that it has in HSE06, which gave no clearly lower state that it holds tightly.", "With r²SCAN+rVV10, VASP also relaxed the states that are stable or nearly so in a larger supercell, of 100 atoms whose images lie 13.7 Å apart, and corrected them likewise. That changed their energies by +0.20 eV at 0 and +0.20 eV at −2. In that cell they and the perfect crystal were last relaxed with four k-points in place of one, which by itself changed their energies by up to 0.01 eV. DD-RSH-CAM wasn't run in that cell, and its energies at those charges are given the same changes. Any other charge takes the change of the nearest one that was repeated.", "As the Fermi level rises through the gap, the defect's charge goes from 0 to −2. (0/−2) lies 0.23 eV above the valence-band top and 0.70 eV below the conduction-band bottom. It takes more than one electron at once (negative U), and there the charge −1 lies 0.22 eV higher by a hydrogen-like estimate. No positive state was found to be stable in the gap.", "Counting from the valence-band top, the study from r²SCAN+rVV10's energies, in HSE06's gap of 1.1 eV, has (0/−2) at 0.24 eV. That puts (0/−2) 0.82 eV below HSE06's conduction-band bottom.", "At a charge of −2, it has 7 Se at 3.08 to 3.32 Å and 1 As at 3.19 Å, where As had 5 Se at 2.41 to 3.18 Å, and lies 0.8 Å off the site. At a charge of 0, it has 6 Se at 3.09 to 3.51 Å and 3 As at 3.30 to 3.74 Å, where As had 5 Se at 2.41 to 3.18 Å and 2 As at 3.73 Å (of which 1 Se is now 4.05 Å away), and lies 0.5 Å off the site, and one Se atom has moved 1.4 Å away from the defect's site, and two Se have formed a bond of 2.31 Å.", "The defect's own relaxation in DD-RSH-CAM gained 0.03 eV at 0 and 0.03 eV at −2."]}, "run_times": ["HSE06 single point, with a search for lower states, in our DFT code (50 atoms): 231 s on 8 vCPUs (AMD EPYC).", "HSE06 relaxation, with a search for lower states, in our DFT code, 5 runs (50 atoms): 121 to 1,222 s each on 8 vCPUs (AMD EPYC, Intel Xeon).", "HSE06 band edges of the host in our DFT code (10 atoms): 22 s on 16 vCPUs (AMD EPYC).", "HSE06 relaxation of the host's own cell in our DFT code (10 atoms): 69 s on 8 vCPUs (AMD EPYC).", "HSE06 band edges of the host in our DFT code (10 atoms): 39 s on 8 vCPUs (AMD EPYC).", "DD-RSH-CAM single point, with a search for lower states, in our DFT code (50 atoms): 186 s on 8 vCPUs (AMD EPYC).", "DD-RSH-CAM relaxation, with a search for lower states, in our DFT code, 4 runs (50 atoms): 165 to 812 s each on 8 vCPUs (AMD EPYC, Intel Xeon).", "DD-RSH-CAM band edges of the host in our DFT code (10 atoms): 30 s on 16 vCPUs (AMD EPYC).", "DD-RSH-CAM relaxation of the host's own cell in our DFT code (10 atoms): 66 s on 8 vCPUs (AMD EPYC).", "DD-RSH-CAM band edges of the host in our DFT code (10 atoms): 181 s on 8 vCPUs (Intel Xeon).", "HSE06 single point of a reference in our DFT code, 2 runs (1 to 2 atoms): 9 to 28 s each on 8 vCPUs (AMD EPYC).", "r²SCAN+rVV10 single point, with a search for lower states, in our DFT code, 3 runs (50 atoms): 42 to 43 s each on 8 vCPUs (AMD EPYC).", "r²SCAN+rVV10 single point of a reference in our DFT code, 2 runs (1 to 2 atoms): 5 to 7 s each on 8 vCPUs (AMD EPYC, Intel Xeon)."]}